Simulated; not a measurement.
{"fragment": "CCCCC", "formula": "C5", "face": "Al₃Sc(111)", "about": "Part of a survey of atoms and small clusters of C, B, Si and P, some with N or O, which a precursor or co-reactant might leave in the thermal atomic layer deposition of Al3Sc on itself. The slab was cut from the crystal at rev-vdW-DF2's lattice (a = 4.094 Å), and is 7.3 Å thick, with its lowest 50% of atoms held and Al and Sc outermost. In rev-vdW-DF2 it had the lowest surface energy of 9 endings of 5 low-index faces that aren't polar, each in its smallest cell, at chemical potentials midway between those of the film's equilibria with its two neighbouring solids. In rev-vdW-DF2's tests of this slab with Cl, CO and an adatom, a finer k-mesh than the energies' moved an energy of adsorption by up to 0.03 eV (2.3%), a wider cell (where the site was the same) by 0.04 eV (2.8%), and more held layers by 0.11 eV (7.6%), where the percentages are of those energies' mean size.", "method": "Plane-wave PAW DFT. rev-vdW-DF2 made the structures and vibrations, from starts that learned potentials proposed, and r²SCAN+rVV10, optB88-vdW and RPBE are single points on those structures. optB88-vdW is close kin to rev-vdW-DF2, so their agreement shows little, and RPBE has no dispersion, so it binds large fragments too weakly. A star marks what is adsorbed. Each fragment is alone in its cell on a clean face, where a film that grows is crowded and rough. Energies are electronic, with no zero-point energy unless they say so. The slab is Al48Sc16, with its lowest 32 atoms held, in a cell of 1.16 nm² by 22.5 Å, with a dipole correction. Its k-mesh is 2×2 shifted for structures and 3×3 shifted for energies, which are extrapolated from a Gaussian smearing of 0.2 eV. Each energy had a search for lower electronic states. rev-vdW-DF2's also tested for a magnet, and the other methods have spin only where it found one. Free molecules and solids were relaxed in rev-vdW-DF2 too, in cells and meshes of their own, and each method has one cutoff for them and the slab. Atoms count as bonded within 1.22 times the sum of their covalent radii plus 0.1 Å, and hollows of different stacking aren't told apart. Wavenumbers are with the slab held still, so by the reduced mass the stretch of a bond to one of its atoms is too low, by up to about half where that atom is much the lighter.", "search": "The learned potential PET-MAD relaxed 112 starts, which were made by docking it at random sites. It then tried 96 changes to the lowest. Another learned potential relaxed 144 more starts. DFT relaxed 5 of the proposed structures.", "known_errors": ["Against 9 binding energies of H, O and small molecules on Ru, Rh and Ir, derived from measurements, the mean absolute error was 0.33 eV (29% of the mean size) in rev-vdW-DF2, 0.49 (43%) in r²SCAN+rVV10, 0.33 (29%) in optB88-vdW and 0.29 (25%) in RPBE. In rev-vdW-DF2, all of them were too strong. RPBE's error is mostly that of NH₃ and two alkanes, which it binds too weakly or not at all. In rev-vdW-DF2, 7 differences between them of over 0.2 eV (0.61 on average) were 25% off, and 100% had the right sign. So rev-vdW-DF2 missed our pass mark (0.2 eV and 25%, with differences under 50% off and 85% right in sign). Trends between faces are barely tested. No measured case had a halogen, a precursor or a large ligand, or was on Mo or a compound.", "No measured case had B, Si, P, a bare cluster or a C–C scission, and the error in an energy of formation grows with each atom.", "A random 75 early fragments were searched again, about three times as hard and from another seed. In rev-vdW-DF2 that found a state over 0.1 eV lower (3% of a mean formation energy) in 6 of them, by at most 0.8 eV. The larger ones among them had had about 50 to 65 starts on PET-MAD, where later ones have 112."], "first_starts_that_became_something_else_on_PET-MAD": {"ring-C5*": 2, "cyclo[C(C)CCC]*": 2, "CC(C)CC*": 1}, "formation_energy_eV": {"reaction": "5 CH4(g) → CCCCC* + 10 H2(g)", "rev-vdW-DF2": 8.39, "r²SCAN+rVV10": 9.32, "optB88-vdW": 8.21, "RPBE": 9.8, "range": "1.59 eV, 18% of their mean size (1.11 eV without RPBE)", "signs": "agree"}, "formation_energy_per_atom_eV": {"rev-vdW-DF2": 1.68, "r²SCAN+rVV10": 1.86, "optB88-vdW": 1.64, "RPBE": 1.96}, "in_rev-vdW-DF2": {"bonded": "C to 2 Al and 1 Sc (×2); C to 1 Al; C to 1 Al and 1 Sc; C to 1 Sc", "bonds_to_the_slab_Å": {"C1–Al(s)": [2.08, 2.18], "C1–Sc(s)": [2.34], "C2–Al(s)": [2.28], "C3–Al(s)": [2.17], "C3–Sc(s)": [2.41], "C4–Sc(s)": [2.27], "C5–Al(s)": [2.08, 2.12], "C5–Sc(s)": [2.34]}, "own_bonds_Å": {"C1–C2": 1.31, "C2–C3": 1.37, "C3–C4": 1.36, "C4–C5": 1.31}, "bader_charge_e": -3.45, "bader_charges_e": {"C1": -1.05, "C2": -0.38, "C3": -0.58, "C4": -0.34, "C5": -1.11}, "work_function_eV": {"clean": 4.43, "with_it": 4.58}, "d_band_centre_of_the_bonded_atoms_when_clean_eV": 1.95, "largest_move_of_a_slab_atom_Å": 0.4, "wavenumbers_cm-1": "199 223 268 299 307 344 369 454 471 505 547 761 1321 1627 1707", "poses_and_their_eV_above_it_on_the_structures_mesh": [["C to 2 Al and 1 Sc (×2); C to 1 Al; C to 1 Al and 1 Sc; C to 1 Sc", 0.0], ["C to 2 Al and 1 Sc (×2); C to 1 Al; C to 1 Al and 1 Sc; C to 1 Sc", 0.12], ["C to 2 Al and 1 Sc (×2); C to 1 Al and 1 Sc (×2); C to 1 Al", 0.34], ["C to 2 Al and 1 Sc (×2); C to 1 Al; C to 1 Al and 1 Sc", 0.42]], "structure_Å": "C1 0.00 0.00 1.23; C2 -0.53 -1.12 1.64; C3 -0.94 -2.41 1.45; C4 -1.69 -3.51 1.74; C5 -2.38 -4.56 1.36; Sc(s) 0.26 2.00 0.04; Al(s) -1.42 -0.26 -0.27; Al(s) 1.77 -0.46 0.04; Sc(s) -2.62 -2.85 -0.23; Al(s) 0.39 -2.97 -0.18; Al(s) -3.97 -5.43 0.33; Al(s) -1.11 -5.53 -0.04"}, "run_times": ["a search for a fragment's poses with the learned potential PET-MAD (69 atoms): 606 s on 16 vCPUs (Intel Xeon).", "relaxations with a learned potential, and not DFT (69 atoms): 15 s on one shared H100.", "rev-vdW-DF2 relaxation of a slab, 6 runs (64 to 69 atoms): 17 to 77 s each on 16 vCPUs (AMD EPYC, Intel Xeon).", "rev-vdW-DF2 single point on a slab, with a search for lower electronic states, 3 runs (64 to 69 atoms): 12 to 321 s each on 16 vCPUs (AMD EPYC, Intel Xeon).", "r²SCAN+rVV10 single point on a slab, with a search for lower electronic states, 2 runs (64 to 69 atoms): 69 to 149 s each on 16 vCPUs (AMD EPYC, Intel Xeon).", "optB88-vdW single point on a slab, with a search for lower electronic states, 2 runs (64 to 69 atoms): 29 to 77 s each on 16 vCPUs (AMD EPYC, Intel Xeon).", "RPBE single point on a slab, with a search for lower electronic states, 2 runs (64 to 69 atoms): 20 to 25 s each on 16 vCPUs (AMD EPYC).", "rev-vdW-DF2 force constants of an adsorbate by finite differences in the DFT code (69 atoms): 243 s on 16 vCPUs (AMD EPYC)."]}